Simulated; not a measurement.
{"formula": "VCoNiZn", "space_group": "F-43m", "property": "optical response and colour of a metal", "method": {"name": "r²SCAN", "program": "dft", "known_error": "In our tests on 21 metals, its reflectance near 633 nm missed the measured one by 4 percentage points in the median, but by 19 to 28 in copper, TiN and AuAl₂, and in an earlier test by 38 in VN."}, "notes": ["The spectrum is that of independent particles, without local fields or spin–orbit coupling. The free electrons' damping isn't calculated, but taken as 0.1 eV. The transitions between bands are smeared by 0.1 eV, and their lifetimes, which would smooth peaks and dips, are left out.", "A reflectance is a flat surface's at normal incidence, and the colour is that of its mirror reflection in daylight. They and ε are means over polarisations. The film is free-standing and has that mean ε, and the sunlight is AM1.5G. The sphere is far smaller than the wavelength, and a value for a range is a mean over photon energy. The dip is the lowest clear local minimum from 390 to 750 nm, and its place is only rough.", "These are the figures of the magnetic order that is given, and can change much with that order. The plasma energy and colour can be far off if the moments are false.", "The lowest plasmon is taken as the first energy at which ε₁ rises through zero with an ε₂ under 2, or under 5 if that zero is sharp. The strongest peak of energy loss can lie far higher. Over 8 eV ε₁ often grazes zero, so the plasmon can be many eV wide, and another zero could have counted. Its energy hasn't been tested against measurement.", "The remaining notes are on the crystal's structure and ground state.", "r²SCAN puts the magnetic metals Cr, Fe and Co too low in energy beside many of their compounds, so one that has been made can seem unstable, most of all where that element is among its competing phases.", "r²SCAN can give a metal moments that are too large, or that the real one lacks, and can choose the wrong order."], "structure": {"cell": {"a": 5.72}, "sites": [["V", "4a", 0, 0, 0], ["Co", "4c", 0.25, 0.25, 0.25], ["Ni", "4d", 0.75, 0.75, 0.75], ["Zn", "4b", 0.5, 0.5, 0.5]], "relaxed_in": "r²SCAN", "starting_structure": "a calculated one from the Alexandria database"}, "values": {"unscreened_plasma_energy_of_free_electrons_eV": 2.57, "lowest_plasmon_eV": 15.79, "interband_onset_eV": null, "reflectance_percent": {"450 nm": 64, "550 nm": 56, "633 nm": 59, "650 nm": 60}, "permittivity_at_633_nm": {"ε1": 5.8, "ε2": 33}, "dip_in_reflectance": {"wavelength_nm": 570, "reflectance_percent": 54}, "interband_ε2": {"0.5 eV": 25, "0.75 eV": 30, "1 eV": 24, "1.25 eV": 24, "1.5 eV": 33, "2 eV": 31, "3 eV": 26, "5 eV": 5.6}, "colour_CIELAB": {"L*": 80, "a*": 2, "b*": -6, "C*": 6}, "sunlight_absorbed_by_an_opaque_piece_percent": 42, "daylight_through_a_10_nm_film_percent": 13, "absorption_of_a_small_sphere_in_water_um2_per_um3": {"400 to 700 nm": 7.5, "700 to 1350 nm": 2.4}, "mean_interband_ε2_from_800_to_2500_nm": 27}, "ground_state": {"method": "r²SCAN", "program": "dft", "energy_above_hull_meV_per_atom": 25, "magnetic_order": "ferromagnetic"}, "notes_on_the_results": {"notes": ["The mean ε₁ first rises through zero at 0.35 eV, but with an ε₂ of 34 that is too damped to count as a plasmon. The lowest zero that is sharp, or has little loss, is the plasmon at 15.79 eV.", "Up to 8 eV, the mean ε₂ of the transitions between bands has local peaks of 30 at 0.7 eV, 43 at 1.8 eV and 36 at 2.7 eV. It is already over 1 at 0.3 eV, the lowest energy that is looked at, so no onset is given. A clear window, in which it stays under 1 just above the plasmon, is looked for only where the plasmon lies under 5 eV.", "Between 0.5 and 5 eV, a small sphere of it in water absorbs with its most prominent peak at 2.12 eV, where its cross-section for each volume is 7.1 μm² per μm³ and ε is 8.0 + 27i. By 5 eV that cross-section has risen further, to 92. The sphere's plasmon needs ε₁ near −3.5 and a small ε₂."]}, "run_times": {"this_property": ["r²SCAN single point with independent-particle optics (4 atoms, 5,488 k-points, 63 bands, k·p interpolation between the k-points, spin-polarised): 2.5 min on 4 vCPUs (Intel Xeon)."]}}